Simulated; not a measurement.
{"formula": "CrI2", "space_group": "C2/m", "property": "effective masses", "method": {"name": "r²SCAN+U+rVV10 without spin–orbit coupling or phonons, as the bare bands' conductivity masses, averaged over each edge's carriers at 300 K", "program": "The DFT code and BoltzTraP2 26.3.1", "known_error": "We have no test on magnets, whose masses depend strongly on the functional and the U."}, "notes": ["The layers lie in the ab plane.", "A carrier's mass is the harmonic mean over directions.", "The distance to the next band is the least at one k-point, among the states within 0.1 eV of the edge.", "The moments are held in their order, which a real crystal may have lost at 300 K. Another order, even of nearly the same energy, can halve or double a heavy mass.", "These masses can depend strongly on the U, and with the same U two codes differed by a quarter in one of our tests. Real carriers in such a crystal may hop as small polarons, which are left out.", "The remaining notes are on the crystal's structure and ground state.", "In our tests on five chlorides and bromides, the gap in r²SCAN with a U was up to 1.5 eV too narrow.", "r²SCAN+U+rVV10 can choose the wrong magnetic order, or give one to a crystal that really has none."], "caution": "Some of these results are doubtful; see the notes after them.", "structure": {"cell": {"a": 7.546, "b": 3.946, "c": 7.519, "beta": 115.26}, "sites": [["Cr", "2a", 0, 0, 0], ["I", "4i", 0.2662, 0, 0.7567]], "relaxed_in": "r²SCAN+U+rVV10 (U = 1 eV on Cr)", "starting_structure": "a calculated one from the Materials Project"}, "values": {"electron_mass_mₑ": 1.8, "electron_masses_by_direction_mₑ": {"along b": 0.63, "normal to the ab plane": 10, "along a": 27}, "electron_mass_within_layers_mₑ": 1.2, "electron_density_of_states_mass_mₑ": 6.3, "effective_density_of_conduction_states_at_300_K_per_cm3": 4e+20, "distance_to_the_next_conduction_band_of_its_spin_eV": 2.14, "hole_mass_mₑ": 1.7, "hole_masses_by_direction_mₑ": {"at 9° from [10−1]": 0.76, "at 9° from [101]": 3.1, "along b": 6.2}, "hole_mass_within_layers_mₑ": 1.5, "hole_density_of_states_mass_mₑ": 2.3, "effective_density_of_valence_states_at_300_K_per_cm3": 8.8e+19, "distance_to_the_next_valence_band_of_its_spin_eV": 0.58}, "ground_state": {"method": "r²SCAN+U+rVV10", "program": "dft", "energy_above_hull_meV_per_atom": 0, "magnetic_order": "antiferromagnetic"}, "notes_on_the_results": {"notes": ["The gap of these bands, 1.14 eV, is well under HSE06's, 2.44, but HSE06 can overstate the gaps of such compounds, so either may be the nearer.", "The magnetic cell is twice as large as the crystal's primitive cell. That folds the bands, so the next band can be the same one, brought from another wavevector.", "The remaining notes are on the crystal's structure and ground state.", "The lowest calculated mixture of competing phases rests on the fitted energy of Cr, with which that metal's compounds are usually off by 0.1 eV for each of its atoms, and seldom by over 0.3. Alloys and other metal-rich compounds of Cr are left out in r²SCAN+U+rVV10, and one of them might lower the mixture."]}, "run_times": {"this_property": ["r²SCAN+U+rVV10 single point with band energies, 6 runs (6 atoms, 200 k-points, spin-polarised): from 10 s (bands at 1 k-point) to 33 s (bands at 320 k-points) on 16 vCPUs (AMD EPYC), summing to 2.0 min.", "BoltzTraP2, band interpolation and Boltzmann transport (6 atoms, 4 bands, 595 irreducible k-points): 5 s on 4 vCPUs (Intel Xeon).", "Together these used 33 vCPU-minutes."]}}